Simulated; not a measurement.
{"formula": "NpFe2Ge2", "space_group": "C2/m", "property": "Bader charges", "method": {"name": "r²SCAN, with Bader's analysis of the density", "program": "our DFT code", "known_error": "In our tests on over 100 crystals, our DFT code's and VASP's mean charges of an element differed by 0.01 e in the median, and by about 0.3 e at most, in perchlorates, where our DFT code's match a calculation with all the electrons."}, "notes": ["A Bader charge is not an oxidation state: in a salt it's usually smaller, and in an alloy it also counts how the atoms share the space.", "Our own script averages the atoms' charges, and gives any maximum of the density on a bond between two like atoms of a non-metal or metalloid to those atoms.", "Electrons between the atoms, as in an electride, count as an atom's unless the density has a maximum there.", "The values leave out spin–orbit coupling.", "The remaining notes are on the crystal's structure and ground state.", "A partly filled 5f shell has several states in r²SCAN, and a calculation can end in one that is up to 0.1 eV per atom above the lowest, with another gap and another ranking of the magnetic orders. In our tests, r²SCAN's volumes for metals with moments on uranium, plutonium or americium ran from 6% too small to 15% too large. An order of the 5f electrons can distort a crystal far more here than it really does: in our tests it strained a cubic one by 3.5%.", "The ground state's moments on neptunium are the spins alone, without the orbital moments that spin–orbit coupling brings. The real moments on neptunium, and their order, may be quite different, and in many such metals they vanish.", "DFT can miss strong correlation in the 5f bands of neptunium, so the real states at the Fermi level may be quite different.", "r²SCAN can give a metal moments that are too large, or that the real one lacks, and can choose the wrong order."], "values": {"mean_charges_e": {"Np": 1.41, "Fe": 0.13, "Ge": -0.84}, "mean_basin_volumes_Å3": {"Np": 21.1, "Fe": 13.3, "Ge": 19.2}}, "structure": {"cell": {"a": 11.133, "b": 4.016, "c": 4.061, "beta": 108.41}, "sites": [["Np", "2a", 0, 0, 0], ["Fe", "4i", 0.2482, 0, 0.8008], ["Ge", "4i", 0.38, 0, 0.4134]], "relaxed_in": "r²SCAN", "starting_structure": "a calculated one from the Materials Project"}, "ground_state": {"method": "r²SCAN", "program": "our DFT code", "energy_above_hull_meV_per_atom": 0, "magnetic_order": "antiferromagnetic"}, "notes_on_the_results": {"notes": ["The remaining notes are on the crystal's structure and ground state.", "The crystal's relaxation began in space group I4/mmm with 5 atoms in the primitive cell, and didn't keep that symmetry."]}, "run_times": {"this_property": ["Our DFT code, r²SCAN single point with Bader charges (10 atoms, 800 k-points, spin-polarised): 2.2 min on 16 vCPUs (AMD EPYC)."]}}